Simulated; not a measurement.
{"conductor": "Ni (fcc)", "space_group": "Fm-3m (225)", "shape": "a free-standing (111) film", "atoms_in_the_bare_cut's_repeat": "Ni", "nominal_thickness_nm_at_PBEsol's_lattice": 0.2, "series": ["The (111) films of Ni (fcc)"], "about": "The ballistic conductance counts the channels that are open along the current, with the atoms at rest. It's the most that this perfect periodic structure could pass, with ideal contacts, and isn't a resistivity: a real line conducts far less once it's longer than a mean free path, and roughness can scatter its surface's states most.", "method": "Plane-wave PAW DFT in VASP, in PBEsol, r²SCAN and RPBE, at 450 eV, with the datasets Ni, about 15 Å of vacuum and no dipole correction. The structure is PBEsol's, and in r²SCAN and RPBE it's scaled evenly to that method's own bulk volume, without being relaxed again. The self-consistent run, which gives the work function, has a Gaussian smearing of 0.06 eV, and k-points that span 60 Å or more. In its fixed potential we took the bands and their slopes at 1616 k-points in PBEsol, on a mesh that is 4 times as fine near the Fermi level. Our own script then continued each level linearly across its cell of that mesh, found the chemical potential at 300 K, and averaged the number of open channels over the electrons' energies. The bulk's values are calculated likewise, along the same direction. The nominal thickness is that of a layer that holds the conductor's atoms at the bulk's mean volume for an atom. The excess energy is at 0 K, over as much of the bulk crystal as its atoms make. 1 fΩ m² is 10⁻¹⁵ Ω m², and one quantum is 77.5 µS.", "structure_found_by": "It's a flat cut through the crystal. It keeps PBEsol's bulk lattice along its plane, in the shortest repeat. PBEsol relaxed all its atoms, both as cut and from a shaken start with no symmetry. The shaken one ended no lower, to within 3 meV, so PBEsol then relaxed the other. Longer repeats and other packings weren't searched, so it needn't be the lowest form, and a real film might reconstruct or break up. PBEsol's relaxation has 0.1 eV of smearing, and k-points that span 40 Å or more. With those it also tried a start with parallel moments. As in the bulk, it was relaxed with moments, and the lowest state was kept. The other methods start from its moments. Each method's final run also started from larger moments, whose state is taken, with no further relaxation, if it's over 3 meV lower. Another magnetic order may be lower still.", "tests": "Our sums gave free electrons' exact conductance within 1% in one, two and three dimensions, but they can miscount at a node or a small gap, usually upwards, unless the mesh there is very fine. Several metals' bulk conductances are within about 1% of those that a second code, our DFT code, gave by another method, and CoSi's and CuAl2's within 3%. A finer mesh moved most tested bulks' by at most about 1%. In seven films, of Cu, Ru, Mo, NiAl, MoP, CoSi and NbAs, a cutoff of 600 eV, 5 Å more vacuum, denser k-points or a finer mesh for the bands moved r²SCAN's conductance by at most 1.1%, its excess energy by 0.4% and its work function by 0.03 eV (0.7%). ", "lab_check": "The conductance hasn't been checked against measurements. The work functions missed our check, on 24 clean faces of ten elements, in films of 1.5 nm or more, against Derry, Kern and Worth's recommended values (as arXiv:1902.07811 quotes them). On average r²SCAN's were 0.28 eV (5.9%) off, PBEsol's 0.20 eV (4.2%) and RPBE's 0.41 eV (8.7%), mostly too low, where our mark was 5%. Their changes between faces were 38 to 43% off, against a mark of 35%, though about 89% had the right sign.", "results": {"PBEsol": {"ballistic_conductance_along": {"[10-1]": {"in_quanta_of_2e2_over_h_per_nm_of_width": 7.38, "per_area_of_the_cross_section_per_fOhm_m2": 2.86, "the_bulk's_per_fOhm_m2": 1.9, "over_the_bulk's": 1.5, "quanta_with_the_chemical_potential_shifted_by_eV": {"-0.2": 7.91, "-0.1": 7.27, "+0.1": 6.91, "+0.2": 6.26}, "percent_in_the_up_spin": 23, "conductivity_over_the_bulk's_if_all_states_had_one_lifetime": 2.02}, "[1-21]": {"in_quanta_of_2e2_over_h_per_nm_of_width": 7.11, "per_area_of_the_cross_section_per_fOhm_m2": 2.76, "the_bulk's_per_fOhm_m2": 1.9, "over_the_bulk's": 1.45, "quanta_with_the_chemical_potential_shifted_by_eV": {"-0.2": 7.57, "-0.1": 6.94, "+0.1": 6.66, "+0.2": 5.92}, "percent_in_the_up_spin": 22, "conductivity_over_the_bulk's_if_all_states_had_one_lifetime": 2.02}}, "density_of_states_at_the_chemical_potential_per_eV_and_atom_of_the_conductor": 2.25, "the_bulk's_density_of_states": 1.67, "work_function_eV": 5.53, "excess_energy_eV_per_atom": 1.497, "excess_energy_per_nominal_surface_J_m2": 2.31, "moments_in_the_atoms'_spheres_muB": {"least": 0.85, "most": 0.85, "sum": 0.85}}, "r²SCAN": {"lengths_scaled_by": 1.0049, "ballistic_conductance_along": {"[10-1]": {"in_quanta_of_2e2_over_h_per_nm_of_width": 6.99, "per_area_of_the_cross_section_per_fOhm_m2": 2.7, "the_bulk's_per_fOhm_m2": 1.7, "over_the_bulk's": 1.59, "quanta_with_the_chemical_potential_shifted_by_eV": {"-0.2": 6.55, "-0.1": 6.78, "+0.1": 7.19, "+0.2": 6.83}, "percent_in_the_up_spin": 25, "conductivity_over_the_bulk's_if_all_states_had_one_lifetime": 2.04}, "[1-21]": {"in_quanta_of_2e2_over_h_per_nm_of_width": 6.71, "per_area_of_the_cross_section_per_fOhm_m2": 2.59, "the_bulk's_per_fOhm_m2": 1.68, "over_the_bulk's": 1.54, "quanta_with_the_chemical_potential_shifted_by_eV": {"-0.2": 6.26, "-0.1": 6.48, "+0.1": 6.96, "+0.2": 6.65}, "percent_in_the_up_spin": 24, "conductivity_over_the_bulk's_if_all_states_had_one_lifetime": 2.04}}, "density_of_states_at_the_chemical_potential_per_eV_and_atom_of_the_conductor": 1.53, "the_bulk's_density_of_states": 1.2, "work_function_eV": 5.26, "excess_energy_eV_per_atom": 1.38, "excess_energy_per_nominal_surface_J_m2": 2.11, "moments_in_the_atoms'_spheres_muB": {"least": 1.03, "most": 1.03, "sum": 1.03}}, "RPBE": {"lengths_scaled_by": 1.026, "ballistic_conductance_along": {"[10-1]": {"in_quanta_of_2e2_over_h_per_nm_of_width": 7.14, "per_area_of_the_cross_section_per_fOhm_m2": 2.7, "the_bulk's_per_fOhm_m2": 1.74, "over_the_bulk's": 1.55, "quanta_with_the_chemical_potential_shifted_by_eV": {"-0.2": 6.74, "-0.1": 6.93, "+0.1": 6.78, "+0.2": 6.08}, "percent_in_the_up_spin": 24, "conductivity_over_the_bulk's_if_all_states_had_one_lifetime": 2.09}, "[1-21]": {"in_quanta_of_2e2_over_h_per_nm_of_width": 6.88, "per_area_of_the_cross_section_per_fOhm_m2": 2.6, "the_bulk's_per_fOhm_m2": 1.73, "over_the_bulk's": 1.5, "quanta_with_the_chemical_potential_shifted_by_eV": {"-0.2": 6.43, "-0.1": 6.63, "+0.1": 6.57, "+0.2": 5.78}, "percent_in_the_up_spin": 22, "conductivity_over_the_bulk's_if_all_states_had_one_lifetime": 2.09}}, "density_of_states_at_the_chemical_potential_per_eV_and_atom_of_the_conductor": 2.29, "the_bulk's_density_of_states": 1.73, "work_function_eV": 5.14, "excess_energy_eV_per_atom": 1.136, "excess_energy_per_nominal_surface_J_m2": 1.67, "moments_in_the_atoms'_spheres_muB": {"least": 0.86, "most": 0.86, "sum": 0.86}}}, "agreement_on_the_conductance_per_area": {"[10-1]": {"range_across_methods_as_percent_of_their_mean": 6, "it_is": "above the bulk's in every method"}, "[1-21]": {"range_across_methods_as_percent_of_their_mean": 6, "it_is": "above the bulk's in every method"}}, "inside_the_film": {"about": "In PBEsol. The shares of the conductance along [10-1] weigh each state by its projections on the atoms' spheres, which favour d orbitals.", "layers": 1, "percent_of_the_conductance_by_layer_from_the_top": [["Ni", 100.0]]}, "structure_in_PBEsol": {"repeat_A": [[2.4478, 0.0, 0.0], [1.2239, 2.1198, 0.0]], "currents'_directions": {"[10-1]": [1.0, 0.0, 0.0], "[1-21]": [0.0, -1.0, 0.0]}, "atoms_A": [["Ni", 0.0, 0.0, 7.5]], "their_moments_muB": [0.83]}, "run_times": ["PBEsol relaxation of a bulk crystal, in VASP, 2 runs (1 atoms): 11 to 24 s each on 16 vCPUs (AMD EPYC, Intel Xeon).", "PBEsol bands of a bulk crystal, in VASP (1 atoms): 44 s on 16 vCPUs (AMD EPYC).", "r²SCAN relaxation of a bulk crystal, in VASP, 2 runs (1 atoms): 54 to 55 s each on 16 vCPUs (AMD EPYC, Intel Xeon).", "r²SCAN bands of a bulk crystal, in VASP (1 atoms): 229 s on 16 vCPUs (AMD EPYC).", "RPBE relaxation of a bulk crystal, in VASP, 2 runs (1 atoms): 16 to 18 s each on 16 vCPUs (AMD EPYC, Intel Xeon).", "RPBE bands of a bulk crystal, in VASP (1 atoms): 101 s on 16 vCPUs (AMD EPYC).", "PBEsol relaxation of a film, in VASP, 3 runs (1 atoms): 13 to 33 s each on 16 vCPUs (AMD EPYC, Intel Xeon).", "PBEsol single point of a film, in VASP, 2 runs (1 atoms): 19 to 26 s each on 16 vCPUs (AMD EPYC).", "PBEsol bands of a film, in VASP (1 atoms): 211 s on 16 vCPUs (AMD EPYC).", "PBEsol single point of a bulk crystal, in VASP (1 atoms): 68 s on 16 vCPUs (AMD EPYC).", "r²SCAN bands of a film, in VASP (1 atoms): 584 s on 16 vCPUs (AMD EPYC).", "r²SCAN single point of a film, in VASP (1 atoms): 73 s on 16 vCPUs (Intel Xeon).", "r²SCAN single point of a bulk crystal, in VASP (1 atoms): 268 s on 16 vCPUs (AMD EPYC).", "RPBE bands of a film, in VASP (1 atoms): 167 s on 16 vCPUs (AMD EPYC).", "RPBE single point of a film, in VASP (1 atoms): 46 s on 16 vCPUs (AMD EPYC).", "RPBE single point of a bulk crystal, in VASP (1 atoms): 100 s on 16 vCPUs (AMD EPYC)."]}